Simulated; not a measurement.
{"formula": "ScCrPd14", "space_group": "P4/mmm", "property": "magnetic ground state among collinear orders", "method": {"name": "r²SCAN", "program": "dft", "known_error": "On metals of V to Ni other than oxides and halides in our tests, it told rightly whether a magnet has a net moment or is an antiferromagnet in 82 of 96, made strong magnets' net moments 14% too large on average, and gave moments to 13 of 22 that have no magnetic order. Its competing phases and elements may have used any of our builds. Put on one zero, their energies agreed within 0.13 meV per atom in nine of ten, but about one magnetic run in fifty ended in another state."}, "notes": ["The moments are spins alone, and a site's is that within a sphere whose radius is about 0.4 of its atom's shortest bond.", "r²SCAN puts the magnetic metals Cr, Fe and Co too low in energy beside many of their compounds, so one that has been made can seem unstable, most of all where that element is among its competing phases.", "Plain r²SCAN's moments in the antiferromagnetic metals that we tested were about right where the measured ones are large, but 1 to 2 μB too high where those are about 2 μB or less. Plain r²SCAN also gives moments, small or large, to many metals that have no magnetic order."], "caution": "Some of these results are doubtful; see the notes after them.", "values": {"magnetic_order": "antiferromagnetic", "kind_of_order_is_decided_in_this_method": true, "net_moment_μB_per_formula_unit": 0.0, "site_moments_μB": {"Cr": [3.32, -3.32]}, "list_of_orders": [{"order": "the ground state's order (spins opposed in none of the Cr–Cr pairs at 5.53 Å and all at 7.88 Å)", "energy_meV_per_magnetic_atom": -14.8}, {"order": "spins opposed in half of the Cr–Cr pairs at 5.53 Å and all at 7.88 Å", "energy_meV_per_magnetic_atom": -6.0}, {"order": "spins opposed in half of the Cr–Cr pairs at 5.53 Å and none at 7.88 Å", "energy_meV_per_magnetic_atom": -2.8}, {"order": "parallel spins", "energy_meV_per_magnetic_atom": 0}, {"order": "spins opposed in all of the Cr–Cr pairs at 5.53 Å and all at 7.88 Å", "energy_meV_per_magnetic_atom": 11.1}]}, "structure": {"cell": {"a": 5.53, "c": 7.882}, "sites": [["Sc", "1a", 0, 0, 0], ["Cr", "1c", 0.5, 0.5, 0], ["Pd", "1b", 0, 0, 0.5], ["Pd", "1d", 0.5, 0.5, 0.5], ["Pd", "2e", 0, 0.5, 0.5], ["Pd", "2f", 0, 0.5, 0], ["Pd", "8r", 0.2512, 0.2512, 0.2474]], "relaxed_in": "r²SCAN", "starting_structure": "a calculated one from the Alexandria database"}, "ground_state": {"method": "r²SCAN", "program": "dft", "energy_above_hull_meV_per_atom": 15}, "notes_on_the_results": {"notes": ["By their coarse meshes of k-points, the list's energies can be several meV off.", "Spins are parallel out to 7.82 Å, and opposed in all of the Cr–Cr pairs at 7.88 Å and in all at 9.63 Å. The spins form alternating (001) layers, 7.9 Å apart.", "This is the lowest state found from six collinear starts. The list's distances and energies, per Cr, are from rougher runs with fewer k-points, on the structure relaxed from parallel spins. With the full k-points, and relaxed only where that promised a gain, this state lies 9.9 meV per Cr below parallel spins. Relaxing this order promised next to no gain, so its structure is the one to which the parallel start relaxed. The list leaves out further states, from +17.0 up."]}}